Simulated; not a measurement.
{"material": "amorphous SiO₂/largely crystalline HfO₂ with an oxide layer of 75% W and 25% Na", "family": "dipole layers between amorphous silica and largely crystalline hafnia", "design": {"dopant": "W", "codopant": "Na", "share": 25}, "added_cations_1e14_per_cm2": {"Na": 1.81, "W": 5.44}, "method": "Learned potentials made this structure. NEP89 quenched the two films, and PET-MAD relaxed them, and then, with every mass set to 25 u, melted the middle of the stack at 5000 K, held it at 3200 K for 4.5 ps, cooled it to 1400 K in 9 ps and then to 100 K, and relaxed it. r²SCAN at 500 eV (PAW, Γ point, dipole correction) then relaxed it for up to 12 steps, towards 0.12 eV/Å. Atoms tagged 0 stayed where the potentials put them, and those tagged 2 moved as one body. The undoped stacks' and crystalline oxides' values were calculated beforehand in the DFT code, with the same PAW files. A threshold shift is the vacuum step of a blank, which is the same stack with a layer of HfO₂, less this stack's.", "check_against_measurements": "This method missed its check: for six elements, differences between mean shifts were 0.32 V off, where 0.25 was allowed and predicting no change gives 0.44. That supports a large change's direction, and not its size. The other quantities are unchecked. No measured shift was compared for Na. No measured shift was compared for W.", "limits": "There is no silicon channel, gate metal or fixed charge, and the layer was put at the interface by hand. The potentials have no explicit long-range electrostatics. PET-MAD's energies favour large dipoles more than r²SCAN's do, so it probably exaggerates differences between layers. The slab's free faces can set its gap. The melt's height is fixed by an assumed volume for each oxide, which the added thickness mostly repeats.", "note": "This is one small glass. Its step scatters from glass to glass by 0.6 to 1.2 V, depending on the layer, so only the mean of many is a prediction. A state's shares are as the DFT code divides it among the atoms, and another division would give other shares.", "zero_of_the_shifts": "The blank only adds HfO₂ to HfO₂, which should shift nothing, yet its vacuum step lies 0.26 ± 0.05 V from that of the stack with no layer, for an unknown cause. So the zero of these shifts is unsure by about that much, and those from the blank were mostly more negative than the measured ones.", "threshold_shift_of_all_cells_V": {"mean": -0.614, "standard_error": 0.08, "cells": 126, "mean_from_the_stack_with_no_layer": -0.355}, "r2SCAN": {"vacuum_step_hafnia_less_silica_eV": -1.014, "slab_gap_eV": 2.409, "highest_filled_state_shares": {"O": 0.94, "Si": 0.05, "Hf": 0.0, "W": 0.0, "Na": 0.01}, "lowest_empty_state_shares": {"O": 0.38, "Si": 0.03, "Hf": 0.0, "W": 0.59, "Na": 0.0}, "threshold_shift_V": -0.57, "largest_force_left_eV_per_angstrom": 0.116, "dopants": {"Na": {"effective_coordination_number": 3.18, "oxygen_bond_angstrom": 2.375, "share_of_its_oxygens_on_Si": 0.43, "share_of_its_oxygens_on_Hf": 0.29}, "W": {"effective_coordination_number": 4.5, "oxygen_bond_angstrom": 1.824, "share_of_its_oxygens_on_Si": 0.21, "share_of_its_oxygens_on_Hf": 0.62}}, "Si_O_Si_bridges": 44, "oxygens_on_one_Si": 8, "O_O_bonds": 0}, "structure_from_the_learned_potentials": {"cell_angstrom": [10.5, 10.5, 30.0], "elements": "O O Si O O O O Si O O O Si O O O Si O Si Si O O O O O O O Si O Si Si O O O Si O O Si O Si O Si O O O O Si O O Si O Si O O O O Si O O Si O O Si Si O O Si Si O Si Si O O O Hf O Hf O Hf Hf Hf Hf Hf O O O O O Hf O O O O O O O Hf O Hf O Hf O Hf O O Hf O Hf O Hf O O O Hf O O O O Hf O O O O O Hf O Hf Hf O O O Hf O Hf O O O O Hf O Hf O O O O O W W W O Na O O O O O O O O O O W O O O W O O O Na O W", "tags": "011101100111100111110100110110010101000001100110000011000111101100001101111222121222221211121211222122211122121111222122121211211211111122222121111111111111111111111111111", "positions_angstrom": [[8.967, 6.445, 8.241], [3.203, 1.239, 11.083], [2.517, 6.178, 12.409], [4.792, 7.104, 9.476], [9.405, 0.626, 8.127], [9.091, 5.756, 12.927], [9.36, 5.035, 10.419], [9.169, 3.607, 6.372], [5.308, 5.463, 5.413], [3.517, 4.936, 12.218], [9.081, 8.113, 13.986], [8.206, 6.8, 13.719], [2.831, 7.352, 11.345], [7.286, 8.563, 8.004], [1.901, 3.538, 7.654], [1.638, 1.683, 10.902], [8.424, 0.276, 10.58], [2.016, 4.3, 9.056], [9.674, 10.47, 9.582], [3.18, 9.325, 9.803], [4.008, 9.13, 7.493], [3.561, 4.793, 9.249], [6.119, 5.39, 7.846], [0.86, 5.498, 8.914], [5.28, 8.325, 11.437], [7.456, 9.975, 13.027], [3.455, 10.267, 8.489], [8.149, 1.882, 12.586], [3.974, 8.086, 10.494], [6.698, 5.622, 6.294], [3.082, 10.198, 5.331], [0.579, 0.633, 10.166], [2.336, 0.606, 7.665], [8.76, 9.689, 13.986], [7.866, 4.524, 5.947], [1.205, 1.694, 12.465], [9.377, 0.523, 6.5], [7.292, 7.122, 5.938], [1.704, 3.716, 6.051], [3.676, 7.601, 5.198], [1.979, 0.696, 6.07], [2.044, 7.258, 19.206], [6.898, 7.157, 12.906], [3.804, 6.419, 7.378], [4.608, 0.813, 9.012], [5.017, 4.263, 11.93], [5.912, 0.816, 11.34], [8.884, 2.026, 6.048], [8.414, 7.812, 8.915], [9.402, 3.874, 7.957], [4.685, 5.792, 8.569], [0.396, 0.261, 5.922], [1.617, 3.157, 10.174], [9.883, 2.318, 14.83], [2.661, 4.949, 5.488], [9.754, 5.168, 8.862], [0.123, 4.007, 5.689], [1.019, 5.716, 11.997], [7.434, 0.596, 11.84], [5.872, 5.526, 11.245], [7.596, 7.415, 10.302], [7.172, 8.71, 6.37], [10.061, 5.076, 11.874], [4.959, 3.128, 10.677], [8.358, 9.813, 6.001], [4.127, 9.036, 5.877], [3.829, 6.07, 5.795], [2.122, 2.226, 5.494], [6.391, 7.089, 11.367], [4.714, 1.543, 10.49], [5.762, 9.239, 5.704], [9.634, 8.843, 9.316], [9.208, 2.256, 19.127], [7.538, 3.44, 19.111], [0.449, 7.02, 20.933], [3.848, 9.404, 23.267], [0.347, 5.523, 24.747], [2.095, 1.568, 24.371], [2.028, 0.631, 20.696], [7.344, 4.16, 23.278], [5.567, 5.701, 20.635], [2.096, 6.82, 24.375], [9.086, 5.571, 22.796], [7.348, 7.968, 24.802], [9.084, 0.32, 22.784], [0.346, 7.966, 24.798], [3.876, 9.622, 21.106], [0.346, 4.157, 23.273], [7.063, 2.06, 17.442], [2.083, 9.653, 19.284], [7.433, 4.435, 21.038], [5.599, 8.29, 22.987], [5.57, 4.206, 19.2], [2.095, 5.57, 22.792], [7.217, 6.927, 20.866], [10.186, 9.955, 16.891], [7.344, 2.715, 24.8], [7.346, 9.406, 23.268], [9.092, 3.044, 22.984], [9.065, 6.035, 20.768], [9.095, 8.29, 22.984], [0.345, 9.405, 23.269], [7.34, 0.273, 24.742], [7.918, 7.272, 17.721], [3.788, 8.321, 19.472], [9.156, 7.949, 19.817], [9.092, 1.57, 24.37], [5.594, 3.044, 22.986], [7.138, 8.343, 19.332], [5.597, 5.572, 22.794], [1.229, 0.719, 16.743], [3.497, 2.969, 17.288], [0.408, 3.296, 19.467], [7.615, 4.324, 17.143], [3.847, 0.27, 24.741], [2.098, 3.041, 22.981], [0.346, 2.714, 24.793], [9.087, 0.704, 20.539], [5.593, 0.321, 22.782], [3.846, 7.965, 24.798], [2.175, 4.486, 19.248], [2.096, 8.291, 22.983], [5.441, 9.649, 19.061], [5.598, 6.819, 24.38], [7.334, 9.733, 20.985], [3.778, 3.131, 19.4], [5.594, 1.566, 24.371], [7.176, 1.715, 20.392], [3.863, 4.418, 21.146], [0.338, 0.273, 24.74], [5.505, 0.548, 20.69], [7.762, 6.123, 15.138], [2.142, 5.8, 20.722], [4.988, 1.465, 18.822], [3.851, 6.941, 20.949], [10.022, 10.24, 18.968], [7.343, 5.524, 24.758], [9.095, 6.821, 24.38], [3.843, 2.713, 24.8], [3.846, 4.157, 23.274], [2.093, 0.318, 22.788], [5.419, 0.249, 16.114], [3.846, 5.523, 24.749], [5.458, 7.133, 19.076], [0.309, 4.51, 21.127], [0.496, 8.448, 19.555], [6.175, 0.543, 17.625], [9.956, 1.922, 13.179], [9.133, 4.946, 19.055], [6.642, 3.533, 15.093], [3.331, 8.145, 16.642], [10.188, 5.801, 16.494], [3.803, 1.729, 20.965], [0.599, 3.433, 17.325], [5.496, 3.538, 13.238], [0.85, 8.936, 15.44], [0.304, 1.757, 20.991], [10.1, 3.556, 12.345], [1.978, 1.972, 19.143], [9.938, 0.025, 13.219], [1.899, 2.433, 16.636], [8.751, 10.171, 15.518], [2.147, 2.735, 14.954], [0.372, 9.656, 21.151], [2.516, 8.361, 15.101], [7.631, 9.937, 17.969], [2.534, 6.856, 13.917], [0.168, 8.214, 17.779], [3.806, 1.551, 13.755], [3.276, 9.684, 14.298], [8.511, 5.846, 16.826]]}, "structure_after_r2SCAN": {"cell_angstrom": [10.5, 10.5, 30.0], "elements": "O O Si O O O O Si O O O Si O O O Si O Si Si O O O O O O O Si O Si Si O O O Si O O Si O Si O Si O O O O Si O O Si O Si O O O O Si O O Si O O Si Si O O Si Si O Si Si O O O Hf O Hf O Hf Hf Hf Hf Hf O O O O O Hf O O O O O O O Hf O Hf O Hf O Hf O O Hf O Hf O Hf O O O Hf O O O O Hf O O O O O Hf O Hf Hf O O O Hf O Hf O O O O Hf O Hf O O O O O W W W O Na O O O O O O O O O O W O O O W O O O Na O W", "tags": "011101100111100111110100110110010101000001100110000011000111101100001101111222121222221211121211222122211122121111222122121211211211111122222121111111111111111111111111111", "positions_angstrom": [[8.967, 6.445, 8.241], [3.177, 1.221, 11.066], [2.492, 6.07, 12.381], [4.772, 7.127, 9.446], [9.405, 0.626, 8.127], [9.057, 5.424, 13.006], [9.335, 5.102, 10.41], [9.169, 3.607, 6.372], [5.308, 5.463, 5.413], [3.527, 4.864, 12.178], [9.191, 7.921, 13.647], [8.233, 6.625, 13.646], [2.764, 7.254, 11.3], [7.286, 8.563, 8.004], [1.901, 3.538, 7.654], [1.614, 1.68, 10.89], [8.387, 0.322, 10.521], [2.018, 4.301, 9.052], [9.659, 10.472, 9.573], [3.179, 9.313, 9.81], [4.008, 9.13, 7.493], [3.56, 4.793, 9.241], [6.119, 5.39, 7.846], [0.86, 5.498, 8.914], [5.217, 8.226, 11.487], [7.473, 9.758, 12.837], [3.455, 10.267, 8.489], [8.033, 1.727, 12.664], [3.928, 8.039, 10.502], [6.698, 5.622, 6.294], [3.082, 10.198, 5.331], [0.554, 0.633, 10.158], [2.336, 0.606, 7.665], [8.789, 9.476, 13.773], [7.866, 4.524, 5.947], [1.19, 1.653, 12.456], [9.377, 0.523, 6.5], [7.292, 7.122, 5.938], [1.704, 3.716, 6.051], [3.676, 7.601, 5.198], [1.979, 0.696, 6.07], [2.044, 7.007, 19.004], [6.913, 6.969, 12.843], [3.804, 6.419, 7.378], [4.608, 0.813, 9.012], [5.039, 4.23, 11.873], [5.85, 0.737, 11.339], [8.884, 2.026, 6.048], [8.414, 7.812, 8.915], [9.402, 3.874, 7.957], [4.685, 5.792, 8.569], [0.396, 0.261, 5.922], [1.624, 3.149, 10.158], [9.778, 2.349, 14.704], [2.661, 4.949, 5.488], [9.754, 5.168, 8.862], [0.123, 4.007, 5.689], [0.992, 5.531, 12.052], [7.378, 0.496, 11.787], [5.84, 5.48, 11.103], [7.564, 7.428, 10.282], [7.172, 8.71, 6.37], [10.026, 4.908, 11.856], [4.954, 3.089, 10.634], [8.358, 9.813, 6.001], [4.127, 9.036, 5.877], [3.829, 6.07, 5.795], [2.122, 2.226, 5.494], [6.366, 7.029, 11.324], [4.692, 1.516, 10.487], [5.762, 9.239, 5.704], [9.625, 8.843, 9.332], [9.229, 2.07, 18.982], [7.57, 3.237, 18.87], [0.494, 6.784, 20.772], [3.887, 9.181, 23.061], [0.385, 5.3, 24.541], [2.134, 1.345, 24.164], [2.074, 0.373, 20.483], [7.382, 3.937, 23.071], [5.592, 5.48, 20.414], [2.135, 6.597, 24.169], [9.125, 5.347, 22.589], [7.387, 7.745, 24.596], [9.123, 0.096, 22.578], [0.385, 7.743, 24.592], [3.909, 9.394, 20.849], [0.384, 3.934, 23.066], [7.127, 1.824, 17.225], [2.094, 9.41, 19.057], [7.484, 4.213, 20.813], [5.638, 8.067, 22.78], [5.598, 3.965, 18.985], [2.134, 5.346, 22.586], [7.23, 6.704, 20.686], [10.034, 9.705, 16.802], [7.382, 2.492, 24.593], [7.384, 9.183, 23.061], [9.131, 2.821, 22.777], [9.088, 5.819, 20.58], [9.134, 8.067, 22.777], [0.384, 9.182, 23.062], [7.379, 0.05, 24.535], [8.03, 7.094, 17.618], [3.811, 8.078, 19.144], [9.184, 7.762, 19.748], [9.13, 1.346, 24.163], [5.633, 2.82, 22.78], [7.185, 8.118, 19.167], [5.636, 5.349, 22.587], [1.032, 0.514, 16.586], [3.479, 2.685, 17.096], [0.458, 3.034, 19.319], [7.665, 4.101, 16.913], [3.886, 0.047, 24.534], [2.136, 2.817, 22.774], [0.385, 2.49, 24.586], [9.09, 0.503, 20.376], [5.632, 0.097, 22.576], [3.885, 7.742, 24.591], [2.218, 4.225, 19.072], [2.135, 8.067, 22.777], [5.523, 9.419, 18.828], [5.636, 6.596, 24.174], [7.364, 9.527, 20.81], [3.825, 2.888, 19.172], [5.632, 1.343, 24.164], [7.176, 1.489, 20.161], [3.908, 4.197, 20.943], [0.376, 0.05, 24.534], [5.523, 0.31, 20.479], [7.785, 6.137, 15.123], [2.191, 5.569, 20.519], [5.02, 1.207, 18.583], [3.886, 6.718, 20.675], [10.04, 10.035, 18.852], [7.381, 5.3, 24.551], [9.133, 6.597, 24.173], [3.881, 2.489, 24.593], [3.885, 3.934, 23.068], [2.132, 0.094, 22.581], [5.53, -0.013, 15.896], [3.884, 5.299, 24.543], [5.513, 6.9, 18.847], [0.32, 4.291, 20.922], [0.524, 8.202, 19.404], [6.246, 0.303, 17.417], [9.883, 1.823, 13.092], [9.127, 4.804, 18.809], [6.839, 3.112, 14.892], [3.346, 8.008, 16.703], [10.228, 5.581, 16.242], [3.839, 1.507, 20.743], [0.591, 3.251, 17.201], [5.597, 3.546, 13.162], [0.841, 8.676, 15.393], [0.353, 1.519, 20.812], [9.979, 3.316, 12.002], [1.999, 1.704, 18.92], [9.944, -0.068, 13.103], [1.833, 2.186, 16.521], [8.7, 9.884, 15.318], [2.05, 2.513, 14.843], [0.455, 9.42, 20.978], [2.525, 8.187, 15.127], [7.75, 9.729, 17.778], [2.562, 6.743, 13.894], [0.108, 7.966, 17.655], [3.521, 1.282, 13.571], [3.219, 9.546, 14.33], [8.596, 5.637, 16.736]]}, "run_times": ["melt and quench of 2 cells with the learned potential PET-MAD, 64 runs (171 atoms): 2,325 to 6,696 s each on 4 vCPUs (AMD EPYC, Intel Xeon).", "r²SCAN relaxation, 127 runs (171 atoms): 141 to 1,203 s each on 16 vCPUs (AMD EPYC, Intel Xeon).", "HSE06 single point, 4 runs (171 atoms): 728 to 1,085 s each on 16 vCPUs (AMD EPYC, Intel Xeon)."]}